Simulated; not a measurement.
{"formula": "TlCa3I8", "space_group": "R-3m", "property": "orbital make-up of the electronic states", "method": {"name": "r²SCAN+rVV10, with Löwdin's projections of the states", "program": "our DFT code", "known_error": "In our tests on 61 crystals, our DFT code and VASP agreed within 0.05 eV on a centre and 1 point on a share nine times in ten, but another choice of orbitals often changes a share by 10 to 60% of itself, and typically moves a centre by 0.1 eV, or by 0.3 for an early metal's d and 0.7 for a metal's p."}, "notes": ["Our DFT code projects the states on free atoms' orbitals, made orthogonal by Löwdin's method, and our own script averages over energy, so counts and shares are approximate.", "A shell's centre is the mean energy of the middle 80% of its filled states, over all its element's atoms, and its marks are the means around their 10% and 90% points. Its count includes its share of the bonds, so a formally empty shell has one too.", "Energies are from the Fermi level, and states are counted down to −17 eV. A shell may have gaps between its marks, so its centre is a mean and needn't be a level. Weight in a distant band can pull a mark far out, and the centre too.", "Densities of states are of both spins, and are converged to about 5%, except beside narrow peaks and in dips. Those at the Fermi level are averaged over about 0.1 eV, so beside a steep edge they take in its tail.", "The rest of the states lies in shells that aren't named, such as most elements' outer s, or in no orbital, as between the atoms. Most metals' empty p shells aren't projected on, so their neighbours' counts and shares take in part of that weight.", "The empty d shell of Ca is projected on for the shares, and not for the counts.", "The d shell of Ca is wide enough to take in part of the neighbours' states, so its weight at the Fermi level can be too high.", "These states are calculated without spin–orbit coupling, which would split I 5p and Tl 6p."], "caution": "The crystal's structure or ground state is in some doubt; see the notes after the results.", "values": {"filled_shells": {"Tl 6s": {"electrons_per_atom": 1.7, "centre_eV": -4.99, "lower_mark_eV": -6.7, "upper_mark_eV": -0.2}, "Tl 6p": {"electrons_per_atom": 1.3, "centre_eV": null, "lower_mark_eV": null, "upper_mark_eV": -1.9}, "I 5p": {"electrons_per_atom": 5.5, "centre_eV": -2.07, "lower_mark_eV": -3.1, "upper_mark_eV": -1.2}}, "states_at_the_fermi_level_per_eV_per_atom": 0.33, "mean_states_per_eV_per_atom_in_ranges_from_the_fermi_level": {"−1.5 to 0 eV": 0.55, "−0.3 to 0 eV": 0.21, "0 to 0.3 eV": 0.28, "0 to 1.5 eV": 0.055}, "shares_at_the_fermi_level_percent": {"I 5p": 64, "Tl 6s": 31, "Ca 3d": 4, "the rest": 1}, "states_at_the_fermi_level_per_eV_per_atom_of_its_element": {"Tl 6s": 1.2, "Tl 6p": 0.011, "Ca 3d": 0.054, "I 5p": 0.31}}, "structure": {"cell": {"a": 8.947, "c": 20.956}, "sites": [["Tl", "3a", 0, 0, 0], ["Ca", "9e", 0.5, 0, 0], ["I", "6c", 0, 0, 0.2486], ["I", "18h", 0.163, 0.837, 0.5807]], "relaxed_in": "r²SCAN+rVV10", "starting_structure": "a calculated one from the Alexandria database"}, "ground_state": {"method": "r²SCAN+rVV10", "program": "our DFT code", "energy_above_hull_meV_per_atom": 38, "magnetic_order": "none"}, "notes_on_the_results": {"notes": ["Part of Tl 6p lies far down, among the s bands, which pull its lower mark down to −12.3 eV, and can pull its centre too, which comes out at −4.70 eV, so neither is given as a value.", "Within 1.5 eV of the Fermi level the density of states, per eV and atom and averaged over about 0.1 eV, is highest (2.11) at the lower end of that range. Within 1.5 eV of the Fermi level it is lowest (0.000) at the upper end of that range.", "The remaining notes are on the crystal's structure and ground state.", "The crystal's relaxation began in space group C2/m with 12 atoms in the primitive cell, and ended within 0.03 Å of the higher symmetry of space group R-3m.", "The ground state's Fermi level lies about 0.2 eV below a gap of about 3.1 eV, with 1 hole between them for every 12 atoms.", "In our runs, under 1% of the halogen-rich crystals that began from a measured structure were metals without moments. So the real crystal may distort, split its valences or take moments, and have a gap, though HSE06 seldom opened one in such a metal's own structure."]}, "run_times": {"this_property": ["Our DFT code, r²SCAN+rVV10 single point with density of states, 2 runs (12 atoms, 5×5×5 k-mesh, 9×9×9 k-mesh for the density of states): 1.8 to 1.9 min each on 16 vCPUs (Intel Xeon).", "Of these, the runs added for the analysis of the shells (methods run: r²SCAN+rVV10) used 28 vCPU-minutes.", "Of these, the runs added for the analysis of the Fermi level (methods run: r²SCAN+rVV10) used 31 vCPU-minutes.", "A calculation may also rest on runs that weren't added for it."]}}